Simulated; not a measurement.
{"formula": "La3Ir2B2N3", "space_group": "I4/mmm", "property": "electron–phonon coupling and superconductivity", "method": {"name": "Harmonic phonons and their coupling to the electrons by linear response in r²SCAN, without spin–orbit coupling, and then the isotropic Eliashberg equations, with an assumed μ* of 0.13, the conventional value (arXiv:cond-mat/9604124), which we take at the phonons' root mean square energy", "program": "dft", "known_error": "In our tests on 39 superconductors it gave 0.3 to 5.5 times the measured transition temperature, and typically 1.3 times, on 20 its λ was typically 1.5 times the value inferred from experiment, and a few metals that hardly superconduct, or don't, got transitions of up to 12 K."}, "notes": ["The mesh of phonons stands for a supercell 12 Å wide. The electrons' smearing of 0.4 eV, with which the phonons were calculated, can hide a weak charge-density wave. For the sums over the Fermi surface, the phonons and their coupling were interpolated onto a much denser mesh.", "Spin–orbit coupling is left out, which may matter with Ir.", "Our own script gets the gap at 0 K, which is Δ and not 2Δ, from the isotropic transition by Mitrović's fit, the coherence length from that gap, and the penetration depth from λ and the plasma energy, as means over directions for a crystal without defects."], "caution": "Some of these results are doubtful; see the notes after them.", "values": {"electron_phonon_coupling_lambda": 0.45, "lambda_by_the_element_that_moves": {"La": 0.12, "Ir": 0.16, "B": 0.08, "N": 0.09}, "three_lowest_branches_share_of_lambda_percent": 17, "most_strongly_coupled_share_of_the_zone_that_gives_half_of_lambda_percent": 23, "superconducting_temperature_K": 0.82, "superconducting_temperature_at_other_mu_star_K": {"0.10": 1.6, "0.16": 0.36}, "superconducting_temperature_anisotropic_K": 1.3, "superconducting_temperature_by_mcmillans_formula_K": 1.0, "superconducting_temperature_by_allen_and_dynes_formula_K": 1.1, "superconducting_gap_meV": 0.12, "gap_spread_percent": 120, "london_penetration_depth_nm": 73, "coherence_length_nm": 580, "sommerfeld_coefficient_with_phonon_enhancement_mJ_per_K2_per_mol_of_formula_units": 8.3, "states_of_both_spins_at_fermi_level_per_eV_per_atom": 0.24, "plasma_energy_eV": 3.2, "root_mean_square_fermi_speed_1e6_m_per_s": 0.5, "coupling_weighted_logarithmic_mean_phonon_energy_meV": 23, "coupling_weighted_root_mean_square_phonon_energy_meV": 38, "lambda_times_mean_square_phonon_energy_meV2": 650, "phonon_energy_below_which_half_of_lambda_lies_meV": 20, "highest_phonon_energy_meV": 110}, "structure": {"cell": {"a": 3.851, "c": 20.398}, "sites": [["La", "2a", 0, 0, 0], ["La", "4e", 0, 0, 0.374], ["Ir", "4d", 0, 0.5, 0.25], ["B", "4e", 0, 0, 0.1959], ["N", "2b", 0, 0, 0.5], ["N", "4e", 0, 0, 0.1229]], "relaxed_in": "r²SCAN", "starting_structure": "a calculated one from the Alexandria database"}, "ground_state": {"method": "r²SCAN", "program": "dft", "energy_above_hull_meV_per_atom": 0, "magnetic_order": "none"}, "notes_on_the_results": {"notes": ["The anisotropic transition temperature is from equations that let the gap vary over the Fermi surface, and follow the density of states away from the Fermi level. At a quarter of that temperature, the middle 90% of the states at the Fermi level have gaps of 0.05 to 0.25 meV, a spread of 120% of their mean.", "With an eighth of the points on the mesh for the Fermi surface, λ comes out within 1%, and the transition within 0.1 K. The full mesh's density of states is within 3% of the converged one. The phonons' own mesh wasn't refined. The phonons were calculated directly at none of the wavevectors that would double the primitive cell, so an instability there could be missed.", "A run warned that the anisotropic equations gave gaps of both signs. An assumed μ* can then stand for too little repulsion, so their transition temperature may be too high."]}, "run_times": {"this_property": ["r²SCAN single point, 2 runs (10 atoms): 7 s (72 k-points) and 19 s (675 k-points) on 4 vCPUs (Intel Xeon).", "r²SCAN relaxation (10 atoms, 256 k-points, 3 steps): 13 s on 4 vCPUs (Intel Xeon).", "r²SCAN DFPT electron–phonon coupling with its ground state, Boltzmann resistivity and Eliashberg equations (10 atoms, 243 k-points, 9-point q-mesh, 4,608-point fine k- and q-mesh): 23 min on 60 vCPUs (Intel Xeon).", "Together these used 24 vCPU-hours."]}}